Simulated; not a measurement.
{"formula": "PbFe(BO3)2", "space_group": "R-3", "property": "orbital make-up of the electronic states", "method": {"name": "r²SCAN+U (U = 2.5 eV on Fe), with Löwdin's projections of the states", "program": "our DFT code", "known_error": "In our tests on eleven compounds of Cr to Ni, VASP's U, which acts on other orbitals than our DFT code's, gave the d states 1 to 9 points more of the valence edge, in one made the lowest empty state another band's, and moved the d states' centre up by up to 0.4 eV and the anion's p down by up to 0.6 in the five where those were compared, while another choice of orbitals often changes a share by 10 to 60% of itself."}, "notes": ["Our DFT code projects the states on free atoms' orbitals, made orthogonal by Löwdin's method, and our own script averages over energy, so counts and shares are approximate.", "A shell's centre is the mean energy of the middle 80% of its filled states, over all its element's atoms, and its marks are the means around their 10% and 90% points. Its count includes its share of the bonds, so a formally empty shell has one too.", "What a shell has below the lowest energy that is counted, as in the 2s bands of N, O and F, is left out, so its count can be short.", "Energies are from the Fermi level, and states are counted down to −12 eV, or −17 for Pb 6s. A shell may have gaps between its marks, so its centre is a mean and needn't be a level. Weight in a distant band can pull a mark far out, and the centre too.", "The U lowers the filled states of the shell that it acts on and raises the empty ones, so these figures depend on its size.", "Densities of states are of both spins, and are converged to about 5%, except beside narrow peaks and in dips. Those at the Fermi level are averaged over about 0.1 eV, so beside a steep edge they take in its tail.", "The rest of the states lies in shells that aren't named, such as most elements' outer s, or in no orbital, as between the atoms. Most metals' empty p shells aren't projected on, so their neighbours' counts and shares take in part of that weight.", "These states are calculated without spin–orbit coupling, which would split Pb 6p.", "The remaining notes are on the crystal's structure and ground state.", "r²SCAN+U can choose the wrong magnetic order, or give one to a crystal that really has none."], "caution": "The crystal's structure or ground state is in some doubt; see the notes after the results.", "values": {"filled_shells": {"Pb 6s": {"electrons_per_atom": 1.5, "centre_eV": -6.21, "lower_mark_eV": -8.6, "upper_mark_eV": -0.3}, "Pb 6p": {"electrons_per_atom": 0.9, "centre_eV": -4.58, "lower_mark_eV": -6.9, "upper_mark_eV": -2.4}, "Fe 3d": {"electrons_per_atom": 5.6, "centre_eV": -6.56, "lower_mark_eV": -8.3, "upper_mark_eV": -2.7}, "B 2p": {"electrons_per_atom": 1.0, "centre_eV": -5.49, "lower_mark_eV": -7.6, "upper_mark_eV": -3.0}, "O 2p": {"electrons_per_atom": 5.0, "centre_eV": -3.97, "lower_mark_eV": -7.3, "upper_mark_eV": -1.6}}, "states_at_the_fermi_level_per_eV_per_atom": 0.06, "mean_states_per_eV_per_atom_in_ranges_from_the_fermi_level": {"−1.5 to 0 eV": 0.19, "−0.3 to 0 eV": 0.22, "0 to 0.3 eV": 0.044, "0 to 1.5 eV": 0.067}, "shares_at_the_fermi_level_percent": {"O 2p": 60, "Pb 6s": 30, "Fe 3d": 2, "B 2p": 1, "the rest": 7}, "states_at_the_fermi_level_per_eV_per_atom_of_its_element": {"Pb 6s": 0.18, "Pb 6p": 0.001, "Fe 3d": 0.014, "B 2p": 0.004, "O 2p": 0.059}}, "structure": {"cell": {"a": 4.867, "c": 15.722}, "sites": [["Pb", "3a", 0, 0, 0], ["Fe", "3b", 0, 0, 0.5], ["B", "6c", 0, 0, 0.2407], ["O", "18f", 0.0321, 0.4072, 0.909]], "relaxed_in": "r²SCAN+U (U = 2.5 eV on Fe)", "starting_structure": "a calculated one from the Alexandria database"}, "ground_state": {"method": "r²SCAN+U", "program": "our DFT code", "energy_above_hull_meV_per_atom": 54, "magnetic_order": "ferromagnetic"}, "notes_on_the_results": {"notes": ["Within 1.5 eV of the Fermi level the density of states, per eV and atom and averaged over about 0.1 eV, is highest (0.41) at the lower end of that range. Within 1.5 eV of the Fermi level it is lowest (0.000) at +1.30 eV.", "The remaining notes are on the crystal's structure and ground state.", "The Fe ions lie on a symmetry axis and, by a rough count from the net moment, may have their d level partly filled, and no run started from a Jahn–Teller distortion that alternates from ion to ion. So r²SCAN+U could have missed a gap that needs such a distortion, or an order of the orbitals or charges.", "The electrons with a U may settle in several states, and this is the lowest that a search found in this cell.", "The crystal comes out as a metal with its U, which suits insulators: a U favours moments, and an order of charges or orbitals that would open a gap can be missed."]}, "run_times": {"this_property": ["Our DFT code, r²SCAN+U single point with density of states (10 atoms, 9×9×9 k-mesh, 16×16×16 k-mesh for the density of states, spin-polarised): 81 s on 16 vCPUs (Intel Xeon)."]}}